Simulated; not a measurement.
{"formula": "K2BaThTe4", "space_group": "P2/m", "property": "band gap", "method": {"name": "HSE06, without phonons or spin–orbit coupling, but for the values that name the coupling", "program": "dft", "known_error": "In our tests on 150 semiconductors to which it gave 1 to 4 eV, HSE06 missed the measured gap by 0.3 eV on average, and was up to about 1 eV too narrow in ionic ones."}, "notes": ["The change that spin–orbit coupling makes to the gap is from HSE06 made self-consistent with it.", "In our tests on 16 gaps under 4 eV, HSE06 with the coupling was 0.2 eV narrower than measured on average, and it can be 1 eV narrower in an ionic crystal."], "values": {"band_gap_eV": 1.95, "gap_type": "direct", "valence_top_at": "Γ", "conduction_bottom_at": "Γ", "least_direct_gap_eV": 1.95, "band_gap_with_spin_orbit_eV": 1.75, "least_direct_gap_with_spin_orbit_eV": 1.75}, "structure": {"cell": {"a": 8.385, "b": 4.743, "c": 8.489, "beta": 108.45}, "sites": [["K", "1a", 0, 0, 0], ["K", "1e", 0.5, 0.5, 0], ["Ba", "1f", 0, 0.5, 0.5], ["Th", "1g", 0.5, 0, 0.5], ["Te", "2m", 0.271, 0, 0.7258], ["Te", "2n", 0.2824, 0.5, 0.2815]], "relaxed_in": "r²SCAN+rVV10", "starting_structure": "a calculated one from the Alexandria database"}, "ground_state": {"method": "r²SCAN+rVV10", "program": "dft", "energy_above_hull_meV_per_atom": 26, "band_gap_eV": 1.67, "band_gap_with_spin_orbit_eV": 1.5, "magnetic_order": "none"}, "run_times": {"this_property": ["HSE06 single point with band energies (8 atoms, 45 k-points, bands at 7 k-points): 33 s on 16 vCPUs (Intel Xeon).", "HSE06 single point (8 atoms, 12 k-points): 8 s on 16 vCPUs (Intel Xeon).", "HSE06+SOC single point (8 atoms, 12 k-points): 67 s on 16 vCPUs (Intel Xeon).", "Together these used 29 vCPU-minutes."]}}